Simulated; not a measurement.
{"series": "TaCl2* → TaCl* + Cl*, on the clean faces of conductors", "what_changes": "the face", "about": "These values are gathered from the members' own records, and the series may have further members that aren't given here. A pair of members is compared in the methods that have both. The methods disagree on it if two put it in opposite orders, each by more than any stated margin, and it's otherwise too close to tell if one is within that margin. Signs are counted likewise. A percentage is null where the mean size is within the margin. Agreement between methods doesn't show that they're right.", "quantities": [{"quantity": "the reaction's energy, in eV", "methods_and_checks": ["Plane-wave PAW DFT. rev-vdW-DF2 made the structures and vibrations, from starts that learned potentials proposed, and r²SCAN+rVV10, optB88-vdW and RPBE are single points on those structures. optB88-vdW is close kin to rev-vdW-DF2, so their agreement shows little, and RPBE has no dispersion, so it binds large fragments too weakly. A star marks what is adsorbed. Each fragment is alone in its cell on a clean face, where a film that grows is crowded and rough. Energies are electronic, with no zero-point energy unless they say so. Against 9 binding energies of H, O and small molecules on Ru, Rh and Ir, derived from measurements, the mean absolute error was 0.33 eV (29% of the mean size) in rev-vdW-DF2, 0.49 (43%) in r²SCAN+rVV10, 0.33 (29%) in optB88-vdW and 0.29 (25%) in RPBE. In rev-vdW-DF2, all of them were too strong. RPBE's error is mostly that of NH₃ and two alkanes, which it binds too weakly or not at all. In rev-vdW-DF2, 7 differences between them of over 0.2 eV (0.61 on average) were 25% off, and 100% had the right sign. So rev-vdW-DF2 missed our pass mark (0.2 eV and 25%, with differences under 50% off and 85% right in sign). Trends between faces are barely tested. No measured case had a halogen, a precursor or a large ligand, or was on Mo or a compound. In all 26 whole reactions that were checked against tabulated enthalpies (of metal halides, carbonyls and RuO₄), all four methods put the way from the gaseous precursor to the film too far uphill, by a mean 1.6 to 1.9 eV a molecule (47% to 57% of the mean size). Their spread doesn't show this error, and how it's shared among the steps is unknown."], "members": [{"member": "Al₃Ta(110)", "rev-vdW-DF2": 0.41, "r²SCAN+rVV10": 0.37, "optB88-vdW": 0.38, "RPBE": 0.24}, {"member": "TaSi₂(10-12)", "rev-vdW-DF2": -0.12, "r²SCAN+rVV10": -0.21, "optB88-vdW": -0.08, "RPBE": -0.16}, {"member": "ε-TaN(10-11)", "rev-vdW-DF2": -0.27, "r²SCAN+rVV10": -0.28, "optB88-vdW": -0.3, "RPBE": -0.3}], "agreement": {"margin": 0.05, "all methods but RPBE": {"on_each_member's_sign": {"agree": 3, "disagree": 0}, "on_each_pair's_order": {"agree": 3, "disagree": 0}}, "all methods": {"on_each_member's_sign": {"agree": 3, "disagree": 0}, "on_each_pair's_order": {"agree": 3, "disagree": 0}}, "r²SCAN+rVV10 against rev-vdW-DF2": {"on_each_member's_sign": {"agree": 3, "disagree": 0}, "on_each_pair's_order": {"agree": 3, "disagree": 0}, "mean_difference": -0.0467, "mean_absolute_difference_as_percent_of_the_mean_size": 17.5, "mean_absolute_difference_in_changes_between_members_as_percent_of_their_mean_size": 11.8}, "optB88-vdW against rev-vdW-DF2": {"on_each_member's_sign": {"agree": 3, "disagree": 0}, "on_each_pair's_order": {"agree": 3, "disagree": 0}, "mean_difference": -0.00667, "mean_absolute_difference_as_percent_of_the_mean_size": 12.5, "mean_absolute_difference_in_changes_between_members_as_percent_of_their_mean_size": 10.3}, "RPBE against rev-vdW-DF2": {"on_each_member's_sign": {"agree": 3, "disagree": 0}, "on_each_pair's_order": {"agree": 3, "disagree": 0}, "mean_difference": -0.08, "mean_absolute_difference_as_percent_of_the_mean_size": 30.0, "mean_absolute_difference_in_changes_between_members_as_percent_of_their_mean_size": 20.6}}}, {"quantity": "the barrier, as the rise from the reactants to the highest of them, the top and the products, in eV", "methods_and_checks": ["Plane-wave PAW DFT. rev-vdW-DF2 made the structures and vibrations, from starts that learned potentials proposed, and r²SCAN+rVV10, optB88-vdW and RPBE are single points on those structures. optB88-vdW is close kin to rev-vdW-DF2, so their agreement shows little, and RPBE has no dispersion, so it binds large fragments too weakly. A star marks what is adsorbed. Each fragment is alone in its cell on a clean face, where a film that grows is crowded and rough. Energies are electronic, with no zero-point energy unless they say so. Against 15 barriers of small molecules on Ru, Rh, Ir and NiAl, derived from measurements (three are those of functionals that match molecular beams, one of them RPBE), the mean absolute error was 0.41 eV (46% of the mean size) in rev-vdW-DF2, 0.50 (55%) in r²SCAN+rVV10, 0.35 (39%) in optB88-vdW and 0.16 (18%) in RPBE. On average rev-vdW-DF2 put the 7 from the gas 0.56 eV (77%) too low, the 5 splittings on the surface 0.29 eV (31%) too low and the 3 recombinations 0.28 eV (22%) too high. In rev-vdW-DF2, 29 differences between them of over 0.2 eV (0.87 on average) were 58% off, and 86% had the right sign. So rev-vdW-DF2 missed our pass mark (0.2 eV and 25%, with differences under 50% off and 85% right in sign). RPBE met it. Trends between faces are barely tested. No measured case had a halogen, a precursor or a large ligand, or was on Mo or a silicide. In all 26 whole reactions that were checked against tabulated enthalpies (of metal halides, carbonyls and RuO₄), all four methods put the way from the gaseous precursor to the film too far uphill, by a mean 1.6 to 1.9 eV a molecule (47% to 57% of the mean size). Their spread doesn't show this error, and how it's shared among the steps is unknown."], "members": [{"member": "Al₃Ta(110)", "rev-vdW-DF2": 0.68, "r²SCAN+rVV10": 0.75, "optB88-vdW": 0.64, "RPBE": 0.65}, {"member": "TaSi₂(10-12)", "rev-vdW-DF2": 0.22, "r²SCAN+rVV10": 0.2, "optB88-vdW": 0.2, "RPBE": 0.05}, {"member": "ε-TaN(10-11)", "rev-vdW-DF2": 0.22, "r²SCAN+rVV10": 0.19, "optB88-vdW": 0.21, "RPBE": 0.28}], "agreement": {"margin": 0.05, "all methods but RPBE": {"on_each_member's_sign": {"agree": 3, "disagree": 0}, "on_each_pair's_order": {"agree": 2, "disagree": 0, "too_close_to_tell": 1}}, "all methods": {"on_each_member's_sign": {"agree": 2, "disagree": 0, "too_close_to_tell": 1}, "on_each_pair's_order": {"agree": 2, "disagree": 0, "too_close_to_tell": 1}}, "r²SCAN+rVV10 against rev-vdW-DF2": {"on_each_member's_sign": {"agree": 3, "disagree": 0}, "on_each_pair's_order": {"agree": 2, "disagree": 0, "too_close_to_tell": 1}, "mean_difference": 0.00667, "mean_absolute_difference_as_percent_of_the_mean_size": 10.7, "mean_absolute_difference_in_changes_between_members_as_percent_of_their_mean_size": 21.7}, "optB88-vdW against rev-vdW-DF2": {"on_each_member's_sign": {"agree": 3, "disagree": 0}, "on_each_pair's_order": {"agree": 2, "disagree": 0, "too_close_to_tell": 1}, "mean_difference": -0.0233, "mean_absolute_difference_as_percent_of_the_mean_size": 6.3, "mean_absolute_difference_in_changes_between_members_as_percent_of_their_mean_size": 6.5}, "RPBE against rev-vdW-DF2": {"on_each_member's_sign": {"agree": 2, "disagree": 0, "too_close_to_tell": 1}, "on_each_pair's_order": {"agree": 2, "disagree": 0, "too_close_to_tell": 1}, "mean_difference": -0.0467, "mean_absolute_difference_as_percent_of_the_mean_size": 23.2, "mean_absolute_difference_in_changes_between_members_as_percent_of_their_mean_size": 50.0}}}]}